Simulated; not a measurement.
{"formula": "Li2SnSe3", "space_group": "Cc", "property": "point defect", "of": {"defect": "Li on Sn's site"}, "method": {"name": "r²SCAN+rVV10 supercell at one k-point, searched from several starting structures in PBEsol, corrected for its size, and set against HSE06's band edges", "program": "VASP 6.6.1, with our DFT code for the band edges and the permittivity, and pydefect 0.10.1 for the correction", "known_error": "This sort of defect wasn't checked systematically, but donors' levels deeper than 0.1 eV were 0.4 eV from measured ones on average, and anion vacancies' 0.6 eV; formation energies were 0.5 eV off for Schottky and Frenkel pairs, nearly all in halides, and a like calculation of neutral oxygen vacancies was 0.8 eV off."}, "notes": ["Charges from +3 to −3 were calculated, in a supercell of 48 atoms whose images lie 10.6 Å apart. There, at one mean-value k-point, away from Γ, VASP relaxed 24 defect structures with PBEsol, and then, with r²SCAN+rVV10, the best at each charge that the defect held. A relaxation stops, often at its first step in the second functional, once it is predicted to gain under 4 meV more in the first or 8 meV in the second, and that gain is counted. One that runs out of steps may have up to 50 meV left. The size correction (after Kumagai and Oba) uses a static permittivity of 7.1 to 9.6 by axis.", "This Li has no valence electron left to give once the defect's charge is −3, so at −1 and +1 the further holes are on the host's atoms. Only the nearest neighbours are listed, so longer bonds may be left out.", "The remaining notes are on the crystal's structure and ground state.", "The gap in r²SCAN+rVV10 is typically 20 to 30% too narrow, by our tests."], "caution": "Some of these results are doubtful; see the notes after them.", "values": {"stable_charges": null, "transition_levels": null, "formation_energy_with_fermi_level_at_valence_band_top_eV": null, "formation_energy_with_fermi_level_in_mid_gap_eV": null}, "structure": {"cell": {"a": 12.522, "b": 7.21, "c": 7.826, "beta": 120.98}, "sites": [["Li", "4a", 0, 0.0658, 0], ["Li", "4a", 0.1739, 0.4123, 0.5264], ["Sn", "4a", 0.3172, 0.0852, -0.0068], ["Se", "4a", 0.1235, 0.0972, 0.3746], ["Se", "4a", 0.2921, 0.4174, 0.897], ["Se", "4a", 0.4575, 0.0797, 0.3828]], "relaxed_in": "r²SCAN+rVV10", "starting_structure": "a measured one from the Crystallography Open Database"}, "ground_state": {"method": "r²SCAN+rVV10", "program": "our DFT code", "energy_above_hull_meV_per_atom": 0, "magnetic_order": "none"}, "notes_on_the_results": {"notes": ["The band edges are HSE06's, by our DFT code, 2.2 eV apart. Aligned by the mean electrostatic potential, HSE06's valence-band top lies 0.32 eV below r²SCAN+rVV10's, and its conduction-band bottom 0.21 eV above r²SCAN+rVV10's, whose gap is 1.68 eV with the supercell's settings. These values leave out spin–orbit coupling, which narrows the ground state's gap by 0.07 eV. Unless it is said below, a deep level stays put while those edges move, so its depth changes by that edge's shift.", "The defect's levels aren't settled, since at a charge of +3, +2 and +1 the whole cell rearranged. Started from the same rearrangement, the perfect supercell gains nothing that matters in PBEsol, so the rearrangement is the defect's own, and reaches too far for this cell.", "The study goes on without counting those runs of the defect, so none of the numbers below is settled. That leaves no calculated state at a charge of +3 and +2, though one there may be stable. It may lie far lower, so any formation energy below may be far too high, and any charge beyond those that were calculated is a guess. As the Fermi level rises through the gap, the defect's charge goes from +1 to 0, then −1. (+1/0) lies 0.73 eV above the valence-band top and 1.48 eV below the conduction-band bottom. (0/−1) lies 0.83 eV above the valence-band top and 1.38 eV below the conduction-band bottom.", "At a charge of −1, it has 4 Se at 2.46 to 2.51 Å, where Sn had 4 Se at 2.48 to 2.62 Å, and lies 0.7 Å off the site, and one Se atom has moved 1.1 Å off its site, and two Se have formed a bond of 2.42 Å. At a charge of 0, with one unpaired electron and 89% of the atoms' spin on three Se, it has 4 Se at 2.44 to 2.73 Å, where Sn had 4 Se at 2.48 to 2.62 Å, and lies 0.4 Å off the site, and 2 Se atoms have moved 1.2 to 1.3 Å off their sites, and two Se have formed a bond of 2.33 Å. At a charge of +1, it has 4 Se at 2.50 to 2.61 Å and 1 Li at 3.02 Å, where Sn had 4 Se at 2.48 to 2.62 Å (of which 1 Se is now 3.56 Å away), and lies 1.4 Å off the site, and 2 Se atoms have moved 1.0 to 1.2 Å off their sites, and two Se have formed a bond of 2.39 Å.", "Formation energy, not settled: 1.65 eV with the Fermi level in mid-gap (1.19 eV at the valence-band top and 0.55 eV at the conduction-band bottom), under the conditions of growth that favour the defect most, with chemical potentials, counted from the elements at 0 K, of −2.14 eV for Li and −1.41 eV for Sn, in equilibrium with elemental Se and solid Li₄SnSe₄ from the Materials Project. Under the conditions that favour it least, it costs 0.68 eV more.", "At a charge of 0 the defect can capture an electron from the conduction-band bottom, which frees 1.38 eV. Its luminescence isn't settled, since its levels aren't, so these numbers are only for information. The atoms then move, by 11.7 amu^½ Å in mass-weighted distance, and give 0.92 eV to phonons, so the emission peaks at 0.46 eV. Of that relaxation, 0.15 eV is the correction for the cell's size, mostly for the ions' polarisation beyond it. The motion and its forces are only those within the cell. By the forces that set off that motion, the phonons' mean energy is 22 meV, and so the Huang–Rhys factor is 42. That makes the band 0.33 eV wide at half its height in the cold, and 0.53 eV at 300 K. The two states' parabolas cross 0.06 eV up, which is the classical barrier to capture without light. Any error in HSE06's gap passes into these energies.", "At a charge of +3, +2 and +1 at least one starting structure didn't settle, or rearranged the whole cell, and is left out.", "These further numbers aren't settled. States at a charge of +3, +2 and +1 aren't counted, since the whole cell rearranged. If they are counted, then by r²SCAN+rVV10's own states, at +3, +2, +1, 0, −1, −2 and −3, (+1/−1) lies 1.08 eV above the valence-band top, the uncounted state at a charge of +3 misses being stable by 0.05 eV and the uncounted state at a charge of +2 misses being stable by 0.59 eV."]}, "run_times": {"this_property": ["Our DFT code, r²SCAN single point, 2 runs (12 atoms): 12 s (36 k-points) and 18 s (5×5×5 k-mesh) on 4 vCPUs (AMD EPYC 9R45).", "Our DFT code, r²SCAN single point with band energies, 3 runs (12 atoms): from 23 s (36 k-points, bands at 5 k-points) to 43 s (36 k-points, bands at 75 k-points) on 4 vCPUs (Intel Xeon), summing to 99 s.", "Our DFT code, HSE06 single point (12 atoms, 36 k-points): 84 s on 16 vCPUs (Intel Xeon).", "Our DFT code, r²SCAN DFPT Γ-point phonons, permittivity and Born charges with their ground state (12 atoms, 48 k-points, further k-points of its own for the field's response): 95 s on 16 vCPUs (AMD EPYC).", "pydefect, finite-size charge corrections, 30 runs: 1 to 3 s each on 4 vCPUs (AMD EPYC), summing to 40 s.", "Its runs, timed or not, include those on the perfect crystal, and any on an element, but not those behind its hull of competing phases."]}}